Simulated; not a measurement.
{"formula": "Ag2GeTeS2", "space_group": "Imm2", "property": "point defect", "of": {"defect": "Ag vacancy"}, "method": {"name": "HSE06 supercell at one k-point, with the atoms held where r²SCAN+rVV10 left them after a search in PBEsol, and corrected for its size", "program": "VASP 6.6.1, with our DFT code for the band gap and the permittivities, and pydefect 0.10.1 for the correction"}, "notes": ["A shallow level's depth isn't the hybrid's own, since the model takes its mass and permittivity from the study in r²SCAN.", "The remaining notes are on the crystal's structure and ground state.", "r²SCAN+rVV10 puts Cu's and Ag's filled d levels too high, so such a compound's gap is typically 0.6 to 1.1 eV too narrow, and can close."], "caution": "Some of these results are doubtful; see the notes after them.", "values": {"host_band_gap_eV": 0.98, "stable_charges": [0, -1], "transition_levels": [{"charges": "0/-1", "above_valence_band_eV": 0.03, "below_conduction_band_eV": 0.95, "kind": "shallow acceptor"}]}, "structure": {"cell": {"a": 4.113, "b": 11.938, "c": 6.065}, "sites": [["Ag", "4d", 0, 0.3204, 0], ["Ge", "2a", 0, 0, 0.0779], ["Te", "2b", 0, 0.5, 0.3006], ["S", "4d", 0, 0.1577, 0.2643]], "relaxed_in": "r²SCAN+rVV10", "starting_structure": "a calculated one, made by putting other elements into a structure from the Materials Project or the Crystallography Open Database and relaxing it with the learned potential PET-OMat"}, "ground_state": {"method": "r²SCAN+rVV10", "program": "our DFT code", "energy_above_hull_meV_per_atom": 37, "magnetic_order": "none"}, "notes_on_the_results": {"notes": ["Charges from +1 to −1 were calculated, in a supercell of 48 atoms whose images lie 10.2 Å apart. There, at one mean-value k-point, away from Γ, VASP relaxed six defect structures with PBEsol, and then, with r²SCAN+rVV10, the best at each charge that the defect held. A relaxation stops, often at its first step in the second functional, once it is predicted to gain under 4 meV more in the first or 8 meV in the second, and that gain is counted. One that runs out of steps may have up to 50 meV left. The size correction (after Kumagai and Oba) uses a static permittivity of 9.9 to 12.3 by axis, from our DFT code's perturbation theory with r²SCAN. That functional gives this crystal a direct gap of only 0.42 eV, so the permittivity is a rough one, from a coarse k-mesh that avoids the points of high symmetry.", "VASP then ran HSE06 on two of the defect's structures and on the perfect cell, with the atoms held. Those are the states that were stable in r²SCAN or might become so, and the hybrid hasn't tested any other charge. The valence-band top is the perfect cell's highest level, moved by r²SCAN's step from its k-point to the true top, and the gap of 1.0 eV is HSE06's by our DFT code. These values leave out spin–orbit coupling, which hardly changes the ground state's gap.", "As the Fermi level rises through the gap, the defect's charge goes from 0 to −1. (0/−1) is shallow: no deeper state of its hole was found, and a hydrogen-like model with a calculated band mass of 0.3 free-electron masses binds it by roughly 0.034 eV. No positive state was found to be stable in the gap.", "Counting from the valence-band top, the study from r²SCAN+rVV10's energies, in the same gap, has (0/−1) shallow, about 0.034 eV from the valence-band top by a hydrogen-like model.", "At a charge of −1, its 3 nearest S (at first 2.52 Å away) move about 0.2 Å inwards, and its nearest Te (at first 2.81 Å away) moves about 0.3 Å inwards."], "on_the_method": {"known_error": "This sort of defect wasn't checked systematically, but donors' levels deeper than 0.1 eV were 0.3 eV from measured ones on average, and anion vacancies' 0.5 eV."}}, "run_times": {"this_property": ["Our DFT code, r²SCAN single point, 2 runs (6 atoms): 9 s (64 k-points) and 15 s (240 k-points) on 4 vCPUs (AMD EPYC).", "Our DFT code, r²SCAN single point with band energies, 2 runs (6 atoms, 144 k-points): 9 s (bands at 4 k-points) and 29 s (bands at 162 k-points) on 4 vCPUs (AMD EPYC).", "Our DFT code, HSE06 single point with band energies (6 atoms, 135 k-points, bands at 1 k-point): 70 s on 16 vCPUs (AMD EPYC).", "Our DFT code, HSE06 single point (6 atoms, 135 k-points): 60 s on 16 vCPUs (AMD EPYC).", "Our DFT code, r²SCAN single point with band energies (6 atoms, 135 k-points, bands at 4 k-points): 11 s on 4 vCPUs (Intel Xeon 6975P-C).", "Our DFT code, r²SCAN DFPT permittivity and Born charges with their ground state (6 atoms, 48 k-points): 1.7 min on 4 vCPUs (AMD EPYC).", "Our DFT code, r²SCAN DFPT Γ-point phonons with their ground state (6 atoms, 48 k-points): 5.9 min on 4 vCPUs (AMD EPYC 9R45).", "pydefect, finite-size charge corrections, 6 runs: 2 to 3 s each on 4 vCPUs, summing to 14 s.", "Its runs, timed or not, include those on the perfect crystal, and the semilocal search for the defect's structures."]}}